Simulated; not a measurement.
{"material": "amorphous SiO₂/largely crystalline HfO₂ with an oxide layer of 75% Tl and 25% Lu", "family": "dipole layers between amorphous silica and largely crystalline hafnia", "design": {"dopant": "Tl", "codopant": "Lu", "share": 25}, "added_cations_1e14_per_cm2": {"Lu": 1.81, "Tl": 5.44}, "method": "Learned potentials made this structure. NEP89 quenched the two films, and PET-MAD relaxed them, and then, with every mass set to 25 u, melted the middle of the stack at 5000 K, held it at 3200 K for 4.5 ps, cooled it to 1400 K in 9 ps and then to 100 K, and relaxed it. r²SCAN at 500 eV (PAW, Γ point, dipole correction) then relaxed it for up to 12 steps, towards 0.12 eV/Å. Atoms tagged 0 stayed where the potentials put them, and those tagged 2 moved as one body. The undoped stacks' and crystalline oxides' values were calculated beforehand in the DFT code, with the same PAW files. A threshold shift is the vacuum step of a blank, which is the same stack with a layer of HfO₂, less this stack's.", "check_against_measurements": "This method missed its check: for six elements, differences between mean shifts were 0.32 V off, where 0.25 was allowed and predicting no change gives 0.44. That supports a large change's direction, and not its size. The other quantities are unchecked. No measured shift was compared for Lu. No measured shift was compared for Tl.", "limits": "There is no silicon channel, gate metal or fixed charge, and the layer was put at the interface by hand. The potentials have no explicit long-range electrostatics. PET-MAD's energies favour large dipoles more than r²SCAN's do, so it probably exaggerates differences between layers. The slab's free faces can set its gap. The melt's height is fixed by an assumed volume for each oxide, which the added thickness mostly repeats.", "note": "This is one small glass. Its step scatters from glass to glass by 0.6 to 1.2 V, depending on the layer, so only the mean of many is a prediction. A state's shares are as the DFT code divides it among the atoms, and another division would give other shares.", "zero_of_the_shifts": "The blank only adds HfO₂ to HfO₂, which should shift nothing, yet its vacuum step lies 0.26 ± 0.05 V from that of the stack with no layer, for an unknown cause. So the zero of these shifts is unsure by about that much, and those from the blank were mostly more negative than the measured ones.", "threshold_shift_of_all_cells_V": {"mean": -0.872, "standard_error": 0.071, "cells": 125, "mean_from_the_stack_with_no_layer": -0.607}, "r2SCAN": {"vacuum_step_hafnia_less_silica_eV": -0.719, "slab_gap_eV": 3.303, "highest_filled_state_shares": {"O": 0.64, "Si": 0.0, "Hf": 0.04, "Tl": 0.31, "Lu": 0.01}, "lowest_empty_state_shares": {"O": 0.36, "Si": 0.01, "Hf": 0.07, "Tl": 0.56, "Lu": 0.01}, "threshold_shift_V": -1.28, "largest_force_left_eV_per_angstrom": 0.04, "dopants": {"Lu": {"effective_coordination_number": 4.83, "oxygen_bond_angstrom": 2.179, "share_of_its_oxygens_on_Si": 0.33, "share_of_its_oxygens_on_Hf": 0.78}, "Tl": {"effective_coordination_number": 3.98, "oxygen_bond_angstrom": 2.703, "share_of_its_oxygens_on_Si": 0.25, "share_of_its_oxygens_on_Hf": 0.79}}, "Si_O_Si_bridges": 46, "oxygens_on_one_Si": 4, "O_O_bonds": 0}, "HSE06_on_that_structure": {"vacuum_step_hafnia_less_silica_eV": -0.783, "slab_gap_eV": 3.972}, "structure_from_the_learned_potentials": {"cell_angstrom": [10.5, 10.5, 29.0], "elements": "O O O O Si O O Si O O O Si O O Si O O Si O O O O O O O O O O Si O Si O Si O O Si O Si O O O O Si O Si O O Si O O Si Si Si O O Si O O O O O Si Si O Si Si O Si Si Si O O O O O O O O O O O Hf Hf O Hf Hf O O O O O O O O O O O O O Hf O Hf O Hf O O O Hf O O O O Hf O O O O O Hf O Hf O Hf Hf Hf Hf Hf Hf Hf Hf O O O Hf Hf O O Hf O O O Hf O Hf Tl Tl O Tl Lu Tl O O Tl Lu O O O Tl", "tags": "10111101010011110011001101001001100010001001010101010111000000010100100111211111222121211122212122222212121112221111221211211111212212222222111211111111111111", "positions_angstrom": [[1.96, 0.778, 12.011], [8.316, 8.392, 5.405], [6.188, 4.093, 13.973], [1.654, 9.504, 13.898], [1.55, 2.191, 11.352], [9.093, 4.773, 12.241], [6.318, 6.711, 5.226], [4.138, 3.541, 10.383], [1.421, 1.264, 5.48], [6.404, 0.723, 10.296], [6.534, 1.057, 5.905], [5.37, 5.598, 5.918], [4.071, 9.964, 10.133], [4.109, 4.926, 9.502], [8.911, 9.044, 11.45], [0.247, 2.818, 12.076], [9.181, 1.003, 5.546], [1.27, 0.757, 8.777], [7.932, 10.123, 12.155], [8.155, 2.236, 11.722], [0.269, 9.429, 5.681], [5.67, 9.144, 5.713], [8.752, 7.565, 12.15], [3.298, 7.508, 9.126], [2.613, 5.385, 7.521], [6.811, 5.826, 11.815], [7.86, 4.992, 8.082], [8.038, 2.604, 7.263], [5.748, 4.833, 12.596], [3.978, 0.631, 5.681], [2.709, 4.539, 6.137], [8.973, 6.156, 10.038], [2.846, 8.902, 9.924], [3.137, 3.019, 6.434], [5.168, 0.045, 7.978], [8.206, 8.943, 8.305], [1.545, 9.727, 9.348], [0.126, 0.5, 6.064], [1.202, 4.577, 5.545], [2.591, 0.856, 7.85], [1.059, 1.894, 9.84], [9.595, 8.329, 7.727], [6.825, 8.054, 5.988], [4.506, 5.748, 13.12], [2.78, 1.459, 6.349], [4.396, 2.163, 9.537], [8.992, 4.563, 5.743], [8.383, 6.09, 11.564], [10.44, 6.802, 5.752], [5.308, 3.731, 11.47], [10.389, 5.257, 6.225], [1.441, 9.742, 12.348], [3.793, 6.082, 8.362], [10.422, 9.546, 11.754], [9.427, 3.645, 9.882], [7.083, 0.982, 11.767], [3.939, 5.173, 5.249], [8.042, 10.459, 7.74], [7.034, 8.044, 7.616], [0.086, 0.824, 7.676], [4.993, 6.322, 7.319], [9.786, 8.22, 6.111], [7.77, 4.099, 6.733], [8.394, 8.959, 9.909], [9.235, 4.966, 8.952], [5.005, 0.634, 9.478], [6.305, 4.276, 6.074], [5.329, 0.082, 6.355], [9.32, 3.332, 11.481], [7.97, 1.132, 6.628], [10.423, 5.112, 7.86], [2.373, 8.632, 11.485], [6.172, 6.46, 15.815], [2.047, 4.186, 18.787], [5.759, 7.121, 23.72], [2.317, 6.865, 18.833], [5.809, 5.527, 18.704], [1.041, 8.358, 16.715], [1.262, 9.407, 19.223], [4.187, 0.062, 20.146], [8.521, 1.869, 21.957], [1.801, 8.866, 23.346], [4.388, 0.118, 22.247], [3.122, 6.827, 15.139], [9.635, 3.62, 22.246], [7.524, 4.99, 19.789], [5.8, 5.364, 21.764], [3.566, 9.399, 17.608], [8.95, 9.634, 19.423], [10.076, 7.025, 20.117], [8.201, 7.116, 23.772], [2.949, 0.117, 23.77], [3.272, 5.368, 21.958], [6.943, 3.112, 19.557], [0.508, 7.119, 23.718], [4.32, 0.189, 15.4], [5.759, 3.617, 23.721], [0.551, 8.866, 21.761], [2.949, 3.617, 23.774], [1.801, 5.367, 23.346], [8.2, 0.117, 23.77], [7.053, 8.866, 23.347], [4.304, 7.25, 20.192], [1.802, 1.865, 23.346], [0.11, 6.137, 17.751], [0.55, 5.368, 21.76], [2.743, 3.288, 11.23], [4.622, 5.437, 15.204], [3.728, 5.333, 17.176], [3.272, 1.868, 21.957], [8.523, 8.866, 21.957], [8.521, 5.368, 21.956], [3.111, 8.84, 19.455], [1.452, 4.61, 15.994], [6.774, 0.882, 16.13], [7.432, 7.146, 19.766], [8.2, 3.619, 23.773], [5.799, 1.859, 21.764], [5.323, 0.008, 17.245], [0.549, 1.858, 21.762], [0.475, 5.285, 19.524], [8.2, 5.255, 17.981], [7.052, 1.865, 23.348], [7.102, 9.074, 19.835], [7.042, 6.887, 17.534], [3.915, 5.456, 19.226], [5.328, 1.967, 19.641], [2.634, 3.253, 16.852], [4.386, 3.618, 22.25], [10.242, 8.232, 18.455], [2.949, 7.117, 23.771], [5.8, 8.865, 21.763], [6.561, 0.472, 19.01], [9.638, 0.118, 22.245], [7.052, 5.367, 23.348], [3.272, 8.867, 21.957], [0.509, 3.619, 23.716], [4.387, 7.119, 22.247], [5.759, 0.118, 23.719], [0.508, 0.118, 23.718], [4.445, 1.829, 17.831], [1.928, 6.477, 16.79], [4.288, 3.653, 20.172], [9.638, 7.118, 22.245], [8.752, 9.73, 15.349], [1.544, 1.458, 19.466], [5.98, 1.14, 12.899], [8.605, 1.693, 18.218], [2.248, 10.069, 15.938], [1.969, 6.183, 12.996], [8.66, 8.039, 17.138], [6.124, 8.7, 18.051], [4.782, 8.996, 13.497], [5.557, 1.982, 14.75], [9.551, 4.002, 20.082], [4.054, 3.426, 15.412], [1.738, 1.551, 16.5], [9.391, 4.492, 15.88]]}, "structure_after_r2SCAN": {"cell_angstrom": [10.5, 10.5, 29.0], "elements": "O O O O Si O O Si O O O Si O O Si O O Si O O O O O O O O O O Si O Si O Si O O Si O Si O O O O Si O Si O O Si O O Si Si Si O O Si O O O O O Si Si O Si Si O Si Si Si O O O O O O O O O O O Hf Hf O Hf Hf O O O O O O O O O O O O O Hf O Hf O Hf O O O Hf O O O O Hf O O O O O Hf O Hf O Hf Hf Hf Hf Hf Hf Hf Hf O O O Hf Hf O O Hf O O O Hf O Hf Tl Tl O Tl Lu Tl O O Tl Lu O O O Tl", "tags": "10111101010011110011001101001001100010001001010101010111000000010100100111211111222121211122212122222212121112221111221211211111212212222222111211111111111111", "positions_angstrom": [[1.969, 0.787, 11.935], [8.316, 8.392, 5.405], [6.139, 4.238, 13.868], [1.55, 9.553, 13.817], [1.559, 2.216, 11.32], [9.057, 4.776, 12.216], [6.318, 6.711, 5.226], [4.155, 3.534, 10.348], [1.421, 1.264, 5.48], [6.432, 0.729, 10.245], [6.534, 1.057, 5.905], [5.37, 5.598, 5.918], [4.075, 9.964, 10.127], [4.107, 4.919, 9.478], [8.89, 9.055, 11.434], [0.264, 2.852, 12.05], [9.181, 1.003, 5.546], [1.27, 0.757, 8.777], [7.896, 10.117, 12.142], [8.19, 2.211, 11.696], [0.269, 9.429, 5.681], [5.67, 9.144, 5.713], [8.778, 7.576, 12.134], [3.3, 7.511, 9.111], [2.613, 5.385, 7.521], [6.809, 5.887, 11.691], [7.86, 4.992, 8.082], [8.038, 2.604, 7.263], [5.726, 4.91, 12.457], [3.978, 0.631, 5.681], [2.709, 4.539, 6.137], [9.021, 6.173, 10.018], [2.85, 8.905, 9.909], [3.137, 3.019, 6.434], [5.168, 0.045, 7.978], [8.206, 8.943, 8.305], [1.549, 9.727, 9.324], [0.126, 0.5, 6.064], [1.202, 4.577, 5.545], [2.591, 0.856, 7.85], [1.063, 1.923, 9.807], [9.595, 8.329, 7.727], [6.825, 8.054, 5.988], [4.428, 5.801, 12.856], [2.78, 1.459, 6.349], [4.391, 2.154, 9.506], [8.992, 4.563, 5.743], [8.395, 6.113, 11.528], [10.44, 6.802, 5.752], [5.37, 3.732, 11.377], [10.389, 5.257, 6.225], [1.404, 9.768, 12.27], [3.793, 6.082, 8.362], [10.394, 9.604, 11.647], [9.416, 3.644, 9.868], [7.084, 0.991, 11.727], [3.939, 5.173, 5.249], [8.042, 10.459, 7.74], [7.034, 8.044, 7.616], [0.086, 0.824, 7.676], [4.993, 6.322, 7.319], [9.786, 8.22, 6.111], [7.77, 4.099, 6.733], [8.356, 8.948, 9.901], [9.235, 4.966, 8.952], [5.01, 0.633, 9.475], [6.305, 4.276, 6.074], [5.329, 0.082, 6.355], [9.32, 3.338, 11.468], [7.97, 1.132, 6.628], [10.423, 5.112, 7.86], [2.346, 8.641, 11.454], [5.988, 6.737, 15.512], [1.91, 4.364, 18.486], [5.612, 7.349, 23.424], [2.145, 7.029, 18.582], [5.669, 5.781, 18.391], [0.914, 8.517, 16.455], [1.124, 9.622, 18.893], [3.988, 0.291, 19.851], [8.374, 2.098, 21.662], [1.654, 9.095, 23.05], [4.241, 0.346, 21.951], [2.96, 6.93, 14.819], [9.488, 3.848, 21.951], [7.412, 5.214, 19.469], [5.652, 5.592, 21.468], [3.469, 9.526, 17.372], [8.833, 9.847, 19.134], [9.936, 7.233, 19.824], [8.054, 7.344, 23.477], [2.802, 0.345, 23.475], [3.125, 5.596, 21.663], [6.789, 3.344, 19.213], [0.361, 7.348, 23.422], [4.191, 0.35, 15.196], [5.612, 3.845, 23.426], [0.404, 9.094, 21.466], [2.802, 3.845, 23.478], [1.654, 5.595, 23.05], [8.053, 0.345, 23.475], [6.906, 9.094, 23.052], [4.167, 7.474, 19.898], [1.654, 2.093, 23.051], [-0.032, 6.304, 17.471], [0.402, 5.596, 21.464], [2.771, 3.291, 11.212], [4.485, 5.598, 14.966], [3.582, 5.526, 16.896], [3.125, 2.097, 21.662], [8.376, 9.095, 21.662], [8.374, 5.596, 21.66], [2.955, 9.05, 19.221], [1.296, 4.778, 15.71], [6.66, 1.055, 15.945], [7.316, 7.35, 19.472], [8.053, 3.847, 23.478], [5.652, 2.087, 21.469], [5.199, 0.174, 17.037], [0.402, 2.087, 21.466], [0.371, 5.503, 19.249], [8.046, 5.476, 17.651], [6.905, 2.094, 23.053], [6.999, 9.274, 19.579], [6.914, 7.116, 17.212], [3.799, 5.674, 18.945], [5.183, 2.205, 19.351], [2.479, 3.434, 16.583], [4.239, 3.847, 21.955], [10.099, 8.427, 18.172], [2.802, 7.345, 23.476], [5.653, 9.093, 21.468], [6.398, 0.661, 18.818], [9.491, 0.346, 21.949], [6.905, 5.595, 23.053], [3.125, 9.096, 21.661], [0.362, 3.847, 23.42], [4.24, 7.347, 21.952], [5.612, 0.347, 23.424], [0.361, 0.346, 23.422], [4.315, 2.035, 17.545], [1.773, 6.649, 16.516], [4.152, 3.885, 19.88], [9.49, 7.346, 21.949], [8.754, 10.112, 15.217], [1.396, 1.662, 19.18], [5.945, 1.2, 12.802], [8.474, 1.902, 17.991], [2.125, 10.248, 15.774], [1.841, 6.123, 12.764], [8.539, 8.255, 16.834], [6.042, 8.911, 17.778], [4.769, 8.992, 13.445], [5.418, 2.13, 14.587], [9.408, 4.237, 19.776], [3.884, 3.599, 15.134], [1.57, 1.74, 16.257], [9.27, 4.545, 15.656]]}, "run_times": ["melt and quench of 2 cells with the learned potential PET-MAD, 64 runs (158 atoms): 1,978 to 5,809 s each on 4 vCPUs (AMD EPYC, Intel Xeon).", "r²SCAN relaxation, 126 runs (158 atoms): 113 to 1,008 s each on 16 vCPUs (AMD EPYC, Intel Xeon).", "HSE06 single point, 3 runs (158 atoms): 393 to 486 s each on 16 vCPUs (AMD EPYC)."]}